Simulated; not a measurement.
{"formula": "TbTaO4", "space_group": "C2/c", "property": "point defect", "of": {"defect": "Cl on O's site", "site": ["O", "8f", 0.1564, 0.2905, 0.6602]}, "method": {"name": "HSE06 supercell at one k-point, with the atoms held where r²SCAN left them after a search in PBEsol, and corrected for its size", "program": "VASP 6.6.1, with our DFT code for the band gap and the permittivities, and pydefect 0.10.1 for the correction"}, "notes": ["Only the nearest neighbours are listed, so longer bonds may be left out.", "In such a compound of Ta, HSE06's gap may be too wide as well as too narrow, and the levels' depths err with it.", "The remaining notes are on the crystal's structure and ground state.", "Tb is calculated as trivalent, with its 4f electrons held in the core, so their moment and levels are left out. Its PAW file is pslibrary's, regenerated with an added f projector that was set by agreement with VASP.", "Tb's filled 4f level can really lie above the anions' bands, and narrow the gap greatly.", "The gap in r²SCAN is usually too narrow, unless a real 4f level lies inside it.", "The ground state's values with spin–orbit coupling are our DFT code's without it, plus the changes that VASP finds in r²SCAN, since our DFT code can't add it with our PAW files that hold 4f electrons in the core."], "caution": "Some of these results are doubtful; see the notes after them.", "structure": {"cell": {"a": 7.01, "b": 10.995, "c": 5.07, "beta": 130.61}, "sites": [["Tb", "4e", 0, 0.1313, 0.25], ["Ta", "4e", 0, 0.6017, 0.25], ["O", "8f", 0.1564, 0.2905, 0.6602], ["O", "8f", 0.2421, 0.4686, 0.21]], "relaxed_in": "r²SCAN", "starting_structure": "a calculated one from the Materials Project"}, "values": {"host_band_gap_eV": 5.71, "stable_charges": [1, -1], "further_charges_may_be_stable": true, "transition_levels": [{"charges": "+1/-1", "above_valence_band_eV": 4.49, "below_conduction_band_eV": 1.21}]}, "ground_state": {"method": "r²SCAN", "program": "our DFT code", "energy_above_hull_meV_per_atom": 0, "magnetic_order_without_4f_moments": "none"}, "notes_on_the_results": {"notes": ["Charges from +1 to −3 were calculated, in a supercell of 60 atoms whose images lie 9.9 Å apart. There, at one mean-value k-point, away from Γ, VASP relaxed 18 defect structures with PBEsol, and then, with r²SCAN, the best at each charge that the defect held. A relaxation stops, often at its first step in the second functional, once it is predicted to gain under 4 meV more in the first or 8 meV in the second, and that gain is counted. One that runs out of steps may have up to 50 meV left. The size correction (after Kumagai and Oba) uses a static permittivity of 13 to 30 by axis. Of two sites it is on the one that is lowest at a charge of +1, by 0.18 eV in PBEsol. Its other charges were started only there, and on another site its levels may differ.", "VASP then ran HSE06 on six of the defect's structures and on the perfect cell, with the atoms held. Those are the states that were stable in r²SCAN or might become so, and the hybrid hasn't tested any other charge. The valence-band top is the perfect cell's highest level, moved by r²SCAN's step from its k-point to the true top, and the gap of 5.7 eV is HSE06's by our DFT code. These values leave out spin–orbit coupling, which narrows the ground state's gap by 0.04 eV. The 4f electrons of Tb are held in the core, so any band edge, level or trapping that they would bring is left out.", "The study in r²SCAN has these doubts. A charge more negative than −1 would be unusual for this defect, and isn't counted. Its last electrons may be trapped on the host's atoms beside it. By this method an electron also traps itself in the perfect crystal, by 0.62 eV, so no more than the rest of its depth binds it to the defect. Whether a charge more negative than −1 is stable isn't known, since that turns on an energy that this method can't give. The hybrid ran only on its structures, so a level beside a charge of −2 isn't settled here either.", "As the Fermi level rises through the gap, the defect's charge seems to go from +1 to −1, then −2, then −3. (+1/−1) lies 4.49 eV above the valence-band top and 1.21 eV below the conduction-band bottom. It takes more than one electron at once, but there the charge 0 lies 0.03 eV higher, so near that a negative U isn't shown. (−1/−2) isn't settled, and came out 5.26 eV above the valence-band top and 0.45 eV below the conduction-band bottom. (−2/−3) isn't settled, and came out 5.58 eV above the valence-band top and 0.13 eV below the conduction-band bottom.", "Counting from the valence-band top, the study from r²SCAN's energies, in the same gap, has (+1/0) at 4.25 eV; (0/−1) unsettled at 4.77 eV; (−1/−2) at 5.17 eV; (−2/−3) at 5.47 eV. That study's energy at a charge of 0 isn't plain r²SCAN's, whose self-interaction tends to spread a carrier. The trapped electron's energy is taken from its orbital, as calculated in the same structure without that carrier. Not all of that study's levels are settled.", "At a charge of +1, it has 1 Ta at 2.35 Å, 2 Tb at 2.58 to 2.61 Å and 6 O at 2.76 to 2.83 Å, where O had 1 Ta at 1.86 Å, 2 Tb at 2.31 to 2.37 Å and 6 O at 2.69 to 2.91 Å, and lies 0.3 Å off the site. At a charge of −1, it has 1 Ta at 2.43 Å, 2 Tb at 2.62 Å and 6 O at 2.81 to 2.85 Å, where O had 1 Ta at 1.86 Å, 2 Tb at 2.31 to 2.37 Å and 6 O at 2.69 to 2.91 Å, and lies 0.3 Å off the site. At a charge of −2, with one unpaired electron and 73% of the atoms' spin on two Ta, it has 1 Ta at 2.43 Å, 2 Tb at 2.61 to 2.64 Å and 7 O at 2.81 to 2.96 Å, where O had 1 Ta at 1.86 Å, 2 Tb at 2.31 to 2.37 Å and 7 O at 2.69 to 2.91 Å. At a charge of −3, it has 2 Ta at 2.43 to 2.96 Å, 2 Tb at 2.61 to 2.65 Å and 7 O at 2.80 to 2.96 Å, where O had 2 Ta at 1.86 to 3.11 Å, 2 Tb at 2.31 to 2.37 Å and 7 O at 2.69 to 2.91 Å.", "At a charge of −3, HSE06 leaves a force of 0.9 eV/Å, net of any in the perfect cell, on an atom, so that state might gain up to some tenths of an eV by relaxing. With self-interaction taken out, the study in r²SCAN traps an electron 1.46 eV from the conduction-band bottom, at a charge of 0. Methods can differ by half an eV or more on such a carrier, even on one structure.", "That near the conduction-band bottom, and at so high a charge, (−2/−3) may not lie in the gap at all, given the error of the correction for the cell's size.", "Another form of this crystal is 4 meV per atom lower, so this one may be unstable to a distortion that this supercell can't hold."], "on_the_method": {"known_error": "Twenty donors' levels were 0.13 eV from measured ones on average, but the eight deeper than 0.1 eV were 0.3 off and the worst 1.2."}}, "run_times": {"this_property": ["Our DFT code, r²SCAN single point (12 atoms, 75 k-points): 6 s on 4 vCPUs (AMD EPYC).", "Our DFT code, HSE06 single point with band energies (12 atoms, 45 k-points, bands at 5 k-points): 50 s on 16 vCPUs (AMD EPYC).", "Our DFT code, r²SCAN single point with band energies (12 atoms, 128 k-points, bands at 4 k-points): 6 s on 4 vCPUs (AMD EPYC).", "Our DFT code, r²SCAN DFPT Γ-point phonons, permittivity and Born charges with their ground state (12 atoms, 75 k-points, 144-point k-mesh for the field's response in a reduced basis, 672-point k-mesh for the sum of the electric susceptibility): 3.7 min on 16 vCPUs (AMD EPYC).", "pydefect, finite-size charge corrections, 28 runs: 2 s each on 4 vCPUs, summing to 56 s.", "Its runs, timed or not, include those on the perfect crystal, and the semilocal search for the defect's structures."]}}